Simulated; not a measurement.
{"formula": "MgFe6Ge6", "space_group": "P6/mmm", "property": "phonon spectrum", "method": {"name": "harmonic phonons by finite displacements in r²SCAN", "program": "The DFT code for the forces and phonopy 4.13 for the interpolation, with our own scripts for the force constants and sums", "known_error": "In our tests on crystals that r²SCAN makes magnetic metals, the highest optical frequency at Γ, without any longitudinal shift, was typically 4% from the measured one and at worst 19% (12 crystals), but it gave a stable ferromagnet (hcp Co) a large imaginary mode in two programs."}, "notes": ["The force constants are from frozen waves at 8 distinct wavevectors, on a superlattice that is at least 16 Å across.", "The k-mesh stands for a supercell 41 Å across, and not the 48 or more that we aim at in a metal, to keep within our limits on one calculation's memory and time.", "The electrons are smeared by 0.15 eV, which weakens any anomaly that comes from the Fermi surface.", "The sums over the modes are given whether or not the crystal survives to each temperature, and leave out anharmonicity, thermal expansion, the electrons' part and the spins' part.", "The k-points can move a metal's low modes far: in our tests a denser mesh raised one by half in one metal, and made a large imaginary one real in another.", "An instability that the Fermi surface causes between the calculated wavevectors could be missed, as could a weak one to a uniform strain.", "The Debye temperature is that of a Debye spectrum with the same mean frequency, and can lie far from the usual one, which rests on the sound waves.", "The dispersion's lines are in the reciprocal axes of the conventional cell, and run from Γ up to the wave that doubles the primitive cell. A point with * is interpolated, which is least sure for the lowest branches, and can make a real mode imaginary.", "The remaining notes are on the crystal's structure and ground state.", "r²SCAN puts the magnetic metals Cr, Fe and Co too low in energy beside many of their compounds, so one that has been made can seem unstable, most of all where that element is among its competing phases.", "r²SCAN can give a metal moments that are too large, or that the real one lacks, and can choose the wrong order."], "values": {"has_imaginary_modes": false, "highest_frequency_cm-1": 316, "optical_frequencies_at_gamma_cm-1": [92, 92, 97, 107, 107, 133, 133, 134, 134, 172, 172, 174, 174, 179, 179, 193, 195, 199, 213, 216, 216, 218, 223, 228, 228, 239, 242, 242, 246, 246, 251, 274, 274, 285, 308, 316], "frequencies_at_zone_boundary_cm-1": {"A": [47, 47, 65, 65, 118, 118, 122, 132, 132, 132, 143, 143, 154, 160, 160, 162, 174, 174, 176, 176, 189, 200, 211, 213, 216, 216, 246, 246, 246, 246, 255, 255, 258, 258, 268, 292, 296, 297, 307], "M": [83, 100, 100, 101, 118, 118, 122, 124, 126, 135, 137, 142, 152, 153, 156, 158, 165, 182, 184, 199, 203, 205, 205, 214, 218, 222, 224, 228, 228, 242, 245, 245, 256, 269, 273, 274, 276, 295, 303], "L": [101, 103, 108, 114, 115, 118, 120, 125, 139, 143, 144, 151, 152, 156, 161, 162, 162, 165, 185, 190, 200, 203, 205, 208, 211, 215, 225, 226, 232, 234, 245, 249, 249, 259, 268, 286, 292, 295, 300]}, "dispersion_cm-1": {"(ζ, 0, 0)": {"ζ = 0": [0, 0, 0, 92, 92, 97, 107, 107, 133, 133, 134, 134, 172, 172, 174, 174, 179, 179, 193, 195, 199, 213, 216, 216, 218, 223, 228, 228, 239, 242, 242, 246, 246, 251, 274, 274, 285, 308, 316], "ζ = 1/4": [52, 60, 96, 96, 100, 115, 118, 122, 125, 130, 142, 144, 150, 154, 167, 173, 177, 181, 193, 193, 194, 198, 207, 215, 218, 220, 223, 237, 239, 246, 246, 247, 252, 259, 268, 274, 281, 303, 311], "ζ = 1/2": [83, 100, 100, 101, 118, 118, 122, 124, 126, 135, 137, 142, 152, 153, 156, 158, 165, 182, 184, 199, 203, 205, 205, 214, 218, 222, 224, 228, 228, 242, 245, 245, 256, 269, 273, 274, 276, 295, 303]}, "(ζ, ζ, 0)": {"ζ = 0": [0, 0, 0, 92, 92, 97, 107, 107, 133, 133, 134, 134, 172, 172, 174, 174, 179, 179, 193, 195, 199, 213, 216, 216, 218, 223, 228, 228, 239, 242, 242, 246, 246, 251, 274, 274, 285, 308, 316], "ζ = 1/3*": [84, 100, 103, 103, 116, 116, 118, 118, 126, 128, 142, 142, 144, 144, 165, 176, 176, 185, 192, 192, 202, 202, 206, 208, 211, 213, 214, 214, 234, 245, 251, 251, 266, 266, 272, 283, 283, 292, 292], "ζ = 1/2": [83, 100, 100, 101, 118, 118, 122, 124, 126, 135, 137, 142, 152, 153, 156, 158, 165, 182, 184, 199, 203, 205, 205, 214, 218, 222, 224, 228, 228, 242, 245, 245, 256, 269, 273, 274, 276, 295, 303]}, "(0, 0, ζ)": {"ζ = 0": [0, 0, 0, 92, 92, 97, 107, 107, 133, 133, 134, 134, 172, 172, 174, 174, 179, 179, 193, 195, 199, 213, 216, 216, 218, 223, 228, 228, 239, 242, 242, 246, 246, 251, 274, 274, 285, 308, 316], "ζ = 1/4*": [28, 28, 67, 80, 80, 114, 114, 116, 133, 133, 138, 138, 167, 167, 173, 173, 178, 178, 182, 191, 196, 199, 201, 216, 216, 218, 238, 238, 244, 244, 246, 246, 259, 270, 270, 271, 290, 306, 313], "ζ = 1/2": [47, 47, 65, 65, 118, 118, 122, 132, 132, 132, 143, 143, 154, 160, 160, 162, 174, 174, 176, 176, 189, 200, 211, 213, 216, 216, 246, 246, 246, 246, 255, 255, 258, 258, 268, 292, 296, 297, 307]}}, "density_of_states": {"bin_width_cm-1": 20, "percent_of_modes": [0, 0, 1, 1, 5, 8, 11, 10, 9, 10, 12, 7, 11, 7, 6, 3]}, "mean_frequency_cm-1": 189, "mean_frequency_by_element_cm-1": {"Mg": 193, "Fe": 213, "Ge": 165}, "debye_temperature_of_the_mean_frequency_K": 363, "widest_gap_cm-1": 0, "zero_point_energy_meV_per_atom": 35.2, "vibrational_free_energy_meV_per_atom": {"50 K": 35, "100 K": 32, "200 K": 17, "298 K": -9, "600 K": -131, "1000 K": -352}, "vibrational_entropy_J_per_K_mol_atoms": {"50 K": 1.8, "100 K": 8.3, "200 K": 20.8, "298 K": 29.7, "600 K": 46.5, "1000 K": 59.1}, "isochoric_heat_capacity_J_per_K_mol_atoms": {"50 K": 5.0, "100 K": 14.1, "200 K": 21.2, "298 K": 23.1, "600 K": 24.5, "1000 K": 24.8}, "isochoric_specific_heat_at_298_K_J_per_g_K": 0.378, "mean_on_site_force_constant_N_per_m": {"Mg": 57, "Fe": 160, "Ge": 131}, "rms_displacement_along_one_axis_at_298_K_Å": {"Mg": 0.111, "Fe": 0.068, "Ge": 0.076}, "rms_displacement_along_one_axis_at_0_K_Å": {"Mg": 0.064, "Fe": 0.04, "Ge": 0.04}, "rms_displacement_by_axis_at_298_K_Å": {"Mg": {"c": 0.106, "perpendicular to c": 0.114}, "Fe": {"c": 0.066, "perpendicular to c": 0.068}, "Ge": {"c": 0.066, "perpendicular to c": 0.081}}}, "structure": {"cell": {"a": 5.065, "c": 8.099}, "sites": [["Mg", "1a", 0, 0, 0], ["Fe", "6i", 0.5, 0, 0.2489], ["Ge", "2c", "1/3", "2/3", 0], ["Ge", "2d", "1/3", "2/3", 0.5], ["Ge", "2e", 0, 0, 0.3407]], "relaxed_in": "r²SCAN", "starting_structure": "a measured one from the Crystallography Open Database"}, "ground_state": {"method": "r²SCAN", "program": "dft", "energy_above_hull_meV_per_atom": 25, "magnetic_order": "antiferromagnetic"}, "notes_on_the_results": {"notes": ["The zone's boundary is listed only where a wave doubles the cell. The softest mode there has 60% of its kinetic energy on Ge and 40% on Fe, and moves the atoms mostly perpendicular to c. Ge moves furthest.", "The spectrum has no gap wider than 6 cm⁻¹.", "The forces are those of its calculated antiferromagnetic order at 0 K."]}, "run_times": {"this_property": ["r²SCAN single point (13 atoms, 384 k-points, spin-polarised): 65 s on 4 vCPUs (AMD EPYC).", "r²SCAN single point, 52 runs (spin-polarised): from 52 s (13 atoms, 384 k-points) to 7.1 min (52 atoms, 96 k-points) on 16 vCPUs (AMD EPYC), summing to 3.4 h.", "phonopy, phonon spectrum and thermal properties from given force constants (13 atoms): 2 s on 4 vCPUs (AMD EPYC).", "phonopy, phonon density of states from given force constants (13 atoms): 2 s on 4 vCPUs (AMD EPYC).", "phonopy, phonon dispersion from given force constants (13 atoms): 2 s on 4 vCPUs (AMD EPYC).", "Together these used 55 vCPU-hours."]}}